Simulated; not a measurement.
{"formula": "Mn3Pt12Ag", "space_group": "P4/mmm", "property": "Bader charges", "method": {"name": "r²SCAN, with Bader's analysis of the density", "program": "our DFT code", "known_error": "In our tests on over 100 crystals, our DFT code's and VASP's mean charges of an element differed by 0.01 e in the median, and by about 0.3 e at most, in perchlorates, where our DFT code's match a calculation with all the electrons."}, "notes": ["Sites are numbered by element in the order of the structure's list, and are given only where an element's atoms differ by 0.05 e or more.", "A Bader charge is not an oxidation state: in a salt it's usually smaller, and in an alloy it also counts how the atoms share the space.", "Our own script averages the atoms' charges, and gives any maximum of the density on a bond between two like atoms of a non-metal or metalloid to those atoms.", "Electrons between the atoms, as in an electride, count as an atom's unless the density has a maximum there.", "The values leave out spin–orbit coupling.", "The remaining notes are on the crystal's structure and ground state.", "r²SCAN can give a metal moments that are too large, or that the real one lacks, and can choose the wrong order."], "structure": {"cell": {"a": 3.923, "c": 15.724}, "sites": [["Mn", "1a", 0, 0, 0], ["Mn", "2g", 0, 0, 0.2482], ["Pt", "1c", 0.5, 0.5, 0], ["Pt", "1d", 0.5, 0.5, 0.5], ["Pt", "2h", 0.5, 0.5, 0.2474], ["Pt", "4i", 0, 0.5, 0.1239], ["Pt", "4i", 0, 0.5, 0.3704], ["Ag", "1b", 0, 0, 0.5]], "relaxed_in": "r²SCAN", "starting_structure": "a calculated one from the Alexandria database"}, "values": {"mean_charges_e": {"Mn": 1.13, "Pt": -0.31, "Ag": 0.33}, "charges_of_unlike_sites_e": {"Pt1": -0.37, "Pt2": -0.16, "Pt3": -0.34, "Pt4": -0.37, "Pt5": -0.25}, "mean_basin_volumes_Å3": {"Mn": 9.5, "Pt": 16.7, "Ag": 13.4}}, "ground_state": {"method": "r²SCAN", "program": "our DFT code", "energy_above_hull_meV_per_atom": 16, "magnetic_order": "antiferromagnetic"}, "run_times": {"this_property": ["Our DFT code, r²SCAN single point with Bader charges (32 atoms, 576 k-points, spin-polarised): 5.0 min on 16 vCPUs (Intel Xeon)."]}}